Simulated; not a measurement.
{"formula": "TaVTe3", "space_group": "C2/m", "property": "orbital make-up of the electronic states", "method": {"name": "r²SCAN+rVV10, with Löwdin's projections of the states", "program": "our DFT code", "known_error": "In our tests on 61 crystals, our DFT code and VASP agreed within 0.05 eV on a centre and 1 point on a share nine times in ten, but another choice of orbitals often changes a share by 10 to 60% of itself, and typically moves a centre by 0.1 eV, or by 0.3 for an early metal's d and 0.7 for a metal's p."}, "notes": ["Our DFT code projects the states on free atoms' orbitals, made orthogonal by Löwdin's method, and our own script averages over energy, so counts and shares are approximate.", "A shell's centre is the mean energy of the middle 80% of its filled states, over all its element's atoms, and its marks are the means around their 10% and 90% points. Its count includes its share of the bonds, so a formally empty shell has one too.", "Energies are from the Fermi level, and states are counted down to −17 eV. A shell may have gaps between its marks, so its centre is a mean and needn't be a level. Weight in a distant band can pull a mark far out, and the centre too.", "Densities of states are of both spins, and are converged to about 5%, except beside narrow peaks and in dips. Those at the Fermi level are averaged over about 0.1 eV, so beside a steep edge they take in its tail.", "The rest of the states lies in shells that aren't named, such as most elements' outer s, or in no orbital, as between the atoms. Most metals' empty p shells aren't projected on, so their neighbours' counts and shares take in part of that weight.", "These states are calculated without spin–orbit coupling, which would split Ta 5d and Te 5p.", "The remaining notes are on the crystal's structure and ground state.", "r²SCAN+rVV10 can give a metal moments that are too large, or that the real one lacks, and can choose the wrong order."], "caution": "The crystal's structure or ground state is in some doubt; see the notes after the results.", "structure": {"cell": {"a": 14.612, "b": 3.473, "c": 12.592, "beta": 126.2}, "sites": [["Ta", "4i", 0.0873, 0, 0.1427], ["V", "4i", 0.2625, 0, 0.6157], ["Te", "4i", 0.0861, 0, 0.3628], ["Te", "4i", 0.3233, 0, 0.3042], ["Te", "4i", 0.3939, 0, 0.0245]], "relaxed_in": "r²SCAN+rVV10", "starting_structure": "a calculated one, made by putting other elements into a structure from the Materials Project or the Crystallography Open Database and relaxing it with the learned potential PET-OMat"}, "values": {"filled_shells": {"Ta 5d": {"electrons_per_atom": 4.2, "centre_eV": -2.42, "lower_mark_eV": null, "upper_mark_eV": -0.6}, "V 3d": {"electrons_per_atom": 3.9, "centre_eV": -1.93, "lower_mark_eV": -4.6, "upper_mark_eV": -0.6}, "Te 5s": {"electrons_per_atom": 1.8, "centre_eV": -11.67, "lower_mark_eV": -12.7, "upper_mark_eV": -7.5}, "Te 5p": {"electrons_per_atom": 4.2, "centre_eV": -3.33, "lower_mark_eV": -5.4, "upper_mark_eV": -1.4}}, "states_at_the_fermi_level_per_eV_per_atom": 0.13, "mean_states_per_eV_per_atom_in_ranges_from_the_fermi_level": {"−1.5 to 0 eV": 0.66, "−0.3 to 0 eV": 0.16, "0 to 0.3 eV": 0.69, "0 to 1.5 eV": 0.67}, "shares_at_the_fermi_level_percent": {"V 3d": 51, "Te 5p": 23, "Ta 5d": 22, "Te 5s": 1, "the rest": 3}, "states_at_the_fermi_level_per_eV_per_atom_of_its_element": {"Ta 5d": 0.14, "V 3d": 0.32, "Te 5s": 0.003, "Te 5p": 0.047}}, "ground_state": {"method": "r²SCAN+rVV10", "program": "our DFT code", "energy_above_hull_meV_per_atom": 91, "magnetic_order": "antiferromagnetic"}, "notes_on_the_results": {"notes": ["Part of Ta 5d lies far down, among the s bands, which pull its lower mark down to −7.0 eV, so that isn't given as a value.", "Within 1.5 eV of the Fermi level the density of states, per eV and atom and averaged over about 0.1 eV, is highest (1.07) at −0.90 eV. Within 1.5 eV of the Fermi level it is lowest (0.092) at −0.10 eV.", "The remaining notes are on the crystal's structure and ground state.", "The ground state's bands, in r²SCAN+rVV10, touch or overlap only slightly, and that functional can close a real gap.", "Spin–orbit coupling takes the ground state's density of states at the Fermi level from 0.13 to 0.16 per eV per atom."]}, "run_times": {"this_property": ["Our DFT code, r²SCAN+rVV10 single point with density of states (20 atoms, 90 k-points, 684-point k-mesh for the density of states, spin-polarised): 8.6 min on 16 vCPUs (AMD EPYC)."]}}